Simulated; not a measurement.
{"reaction": "MgCp(nPr) → MgCp + nPr", "what": "Loss of nPr from (cyclopentadienyl)(propyl)magnesium as a radical, in the gas", "ligands": {"Cp": "cyclopentadienyl", "nPr": "propyl"}, "about": "Each species is calculated as one uncharged molecule in vacuum, in its lowest form found, whatever its form in a real solid, liquid or vapour. Molecules are chosen to fill series, and some have never been made.", "series": ["Loss of X from MgCpX as a radical, in the gas", "Loss of nPr from Mg(nPr)Z as a radical, in the gas"], "method": {"program": "The DFT code, in Gaussian basis sets, with all electrons and scalar relativity (X2C).", "structures": "Shapes, conformers and spins were searched with the learned potential OrbMol-v2. The lowest few of each spin were then relaxed in PBE0-D3(BJ), which also gave the harmonic vibrations. That used x2c-TZVPPall on C and H, and the energies' basis on other atoms.", "energies": "Single points on those structures, each with a search for lower electronic states, in x2c-TZVPPall (quadruple zeta from K on) with added diffuse functions, and with no counterpoise correction. Open shells are unrestricted, and so is a singlet where that lowers it. Each species has the spin that is lowest in ωB97M-V, which is the main method. ωB97M(2) is a double hybrid.", "CCSD(T)": "On restricted Hartree–Fock orbitals, in x2c-TZVPPall, plus MP2's change on going to x2c-QZVPPall with added diffuse functions. Hf to Hg instead have cc-pwCVTZ-PP and cc-pwCVQZ-PP, with core potentials. The valence is correlated, with any shells just under it, and the rest is frozen. It isn't extrapolated to a complete basis.", "thermal_terms": "An ideal gas at 1 bar, of rigid rotors with PBE0-D3(BJ)'s unscaled harmonic vibrations. The entropy of modes under about 100 cm⁻¹ is damped by Grimme's formula. Only one conformer counts, so entropies and free energies of floppy molecules are rough. All the methods share these terms, and the spin–orbit shift.", "charges_and_bond_orders": "Intrinsic charges and spin populations come from the DFT code's own form of intrinsic atomic orbitals, and bond orders are Wiberg–Mayer indices in similar orbitals.", "spin_orbit_coupling": "Only degenerate radicals' first-order lowering is counted, from their PBE0 orbitals, or for a free atom from the DFT code's built-in PBE atom."}, "check_against_measurements": "This reaction counts as unchecked, as the check had too few cases like it. On 36 measured main-group bond enthalpies (nearly all to H, halogens or alkyls, and none of them to Ga or In), ωB97M-V is off by a mean of 10 kJ/mol (3.1%), and passes the marks that were set beforehand.", "check_of_the_search": "Of 139 random reactions that were searched again, with 2.5 times the effort and other random starts, 0 of 263 species and 2 of 32 saddles came out over 4 kJ/mol lower. The largest fall in a barrier was 41 kJ/mol (13%). The reaction enthalpies moved by a mean of 0.1 kJ/mol (0.04%). That leaves out 1 whose repeat hadn't ended.", "products_less_reactants": {"enthalpy_at_298_K_kJ_per_mol": {"ωB97M-V": 257.4, "PBE0-D3(BJ)": 231.5, "r²SCAN-D4": 218.0, "ωB97M(2)": 242.2, "CCSD(T)": 248.1}, "agreement": "The 5 values agree on its sign. They span 39 kJ/mol, or 15% of ωB97M-V's.", "its_parts_kJ_per_mol": {"ωB97M-V electronic energy": 266.9, "spin–orbit shift": 0.0, "PBE0-D3(BJ) zero-point energy": -10.8, "heating to 298 K": 1.3}, "PBE0-D3(BJ)_entropy_at_298_K_J_per_mol_K": 157, "ωB97M-V_Gibbs_energy_at_1_bar_kJ_per_mol": {"298 K": 210, "500 K": 176, "700 K": 142}, "D3(BJ)_dispersion's_part_of_PBE0's_value_kJ_per_mol": 10.1}, "the_broken_bond_in_PBE0-D3(BJ)": {"ligand": "nPr", "distances_Å": {"Mg–C": 2.096}, "bond_order": 0.6, "relaxed_force_constant_N_per_m": 152, "ligand's_intrinsic_charge_e": -0.61, "ligand's_Bader_charge_e": -0.75, "electronic_energy_to_part_the_unrelaxed_fragments_kJ_per_mol": 280, "their_relaxation_afterwards_kJ_per_mol": {"the rest": 0, "the ligand": -39}}, "ceilings_on_the_rate": {"method": "A rough ceiling, as no path was searched: the equilibrium constant, times the rate at which the two products would rejoin if every collision of hard spheres 5 Å across did so, and at most kT/h. A barrier to rejoining, a change of spin or the need to line up makes the real rate lower, perhaps by powers of ten. It's the forward rate alone, in the high-pressure limit, so a small molecule at a reactor's pressure can be far slower, and a surface far faster. The rates aren't checked against measurements, and an error of 10 kJ/mol changes one 8-fold at 300 °C. The methods share their entropies, whose error can be tenfold too, and isn't in the spread.", "200 °C": {"log10_of_the_rate_per_s": {"ωB97M-V": -10.1, "PBE0-D3(BJ)": -7.2, "r²SCAN-D4": -5.7, "ωB97M(2)": -8.4, "CCSD(T)": -9.1}, "spread_across_methods_in_powers_of_ten": 4.3, "in_ωB97M-V": {"set_by": "the products' parting", "ΔH_kJ_per_mol": 256, "log10_of_the_prefactor_of_exp(−ΔH/RT)_per_s": 18.2}}, "300 °C": {"log10_of_the_rate_per_s": {"ωB97M-V": -5.1, "PBE0-D3(BJ)": -2.7, "r²SCAN-D4": -1.5, "ωB97M(2)": -3.7, "CCSD(T)": -4.2}, "spread_across_methods_in_powers_of_ten": 3.6, "in_ωB97M-V": {"set_by": "the products' parting", "ΔH_kJ_per_mol": 255, "log10_of_the_prefactor_of_exp(−ΔH/RT)_per_s": 18.2}}, "400 °C": {"log10_of_the_rate_per_s": {"ωB97M-V": -1.6, "PBE0-D3(BJ)": 0.4, "r²SCAN-D4": 1.5, "ωB97M(2)": -0.4, "CCSD(T)": -0.9}, "spread_across_methods_in_powers_of_ten": 3.1, "in_ωB97M-V": {"set_by": "the products' parting", "ΔH_kJ_per_mol": 254, "log10_of_the_prefactor_of_exp(−ΔH/RT)_per_s": 18.1}}}, "species": [{"species": "MgCp(nPr)", "name": "(cyclopentadienyl)(propyl)magnesium", "formula": "C8H12Mg", "spin": "singlet", "starts_relaxed": {"by the learned potential": 32, "by DFT, until clearly higher": 2}, "in_PBE0-D3(BJ)": {"bonds_to_the_centre": [{"ligand": "Cp", "count": 1, "binds": "by 5 of its 5 possible donor atoms", "distances_Å": {"Mg–C": [2.324, 2.326, 2.326, 2.329, 2.329]}, "sum_of_those_bonds'_orders": 0.27, "ligand's_intrinsic_charge_e": -0.91}, {"ligand": "nPr", "count": 1, "distances_Å": {"Mg–C": 2.096}, "bond_order": 0.6, "relaxed_force_constant_N_per_m": 152, "ligand's_intrinsic_charge_e": -0.61}], "angles_degrees": {"C–Mg–Cp": [179]}, "centre's_charge_e": {"intrinsic": 1.53, "Bader": 1.6}, "dipole_moment_D": 0.47, "highest_filled_level_eV": -6.34, "orbital_gap_eV": 5.97, "zero_point_energy_kJ_per_mol": 461.9, "entropy_at_298_K_J_per_mol_K": 424, "strongest_harmonic_infrared_bands_[cm⁻¹,km/mol]": [[559, 57], [801, 279], [1033, 49], [3011, 76], [3082, 72]], "atoms_Å": "Mg 0.000 0.000 0.000; C -0.629 -0.795 2.093; C -1.584 0.169 1.693; C -0.927 1.418 1.594; C 0.432 1.225 1.933; C 0.616 -0.142 2.241; H -0.823 -1.842 2.276; H -2.634 -0.012 1.519; H -1.388 2.358 1.329; H 1.192 1.992 1.970; H 1.541 -0.603 2.557; C 2.831 0.541 -1.703; C 1.987 -0.607 -2.233; C 0.491 -0.408 -1.997; H 3.894 0.406 -1.914; H 2.725 0.643 -0.615; H 2.520 1.490 -2.147; H 2.204 -0.728 -3.302; H 2.320 -1.538 -1.760; H -0.069 -1.281 -2.349; H 0.136 0.432 -2.607"}}, {"species": "MgCp", "name": "(cyclopentadienyl)magnesium", "formula": "C5H5Mg", "spin": "doublet", "⟨S²⟩_in_ωB97M-V": 0.75, "starts_relaxed": {"by the learned potential": 24, "by DFT, until clearly higher": 1}, "in_PBE0-D3(BJ)": {"bonds_to_the_centre": [{"ligand": "Cp", "count": 1, "binds": "by 5 of its 5 possible donor atoms", "distances_Å": {"Mg–C": [2.349, 2.349, 2.351, 2.352, 2.353]}, "sum_of_those_bonds'_orders": 0.27, "ligand's_intrinsic_charge_e": -0.94}], "centre's_charge_e": {"intrinsic": 0.94, "Bader": 0.89}, "centre's_intrinsic_spin_population": 0.94, "dipole_moment_D": 0.46, "highest_filled_level_eV": -4.89, "orbital_gap_eV": 2.96, "zero_point_energy_kJ_per_mol": 219.4, "entropy_at_298_K_J_per_mol_K": 295, "strongest_harmonic_infrared_bands_[cm⁻¹,km/mol]": [[383, 48], [802, 247], [1033, 30], [1156, 8], [1470, 5]], "atoms_Å": "Mg 0.000 0.000 0.000; C -0.815 2.184 -0.316; C 0.221 2.251 0.643; C 1.426 1.867 0.013; C 1.135 1.562 -1.337; C -0.250 1.758 -1.540; H -1.852 2.436 -0.150; H 0.114 2.563 1.672; H 2.402 1.834 0.474; H 1.850 1.255 -2.087; H -0.779 1.628 -2.472"}}, {"species": "nPr", "name": "propyl radical", "formula": "C3H7", "smiles": "[CH2]CC", "spin": "doublet", "⟨S²⟩_in_ωB97M-V": 0.753}], "run_times": ["search over shapes, conformers and spins, with the learned potential OrbMol-v2, 3 runs (10 to 21 atoms): 19 to 105 s each on 4 vCPUs (AMD EPYC).", "PBE0-D3(BJ) relaxations and vibrations, in the DFT code (21 atoms): 142 s on 8 vCPUs (AMD EPYC).", "single points in four functionals, with PBE0's charges and bond orders, in the DFT code (21 atoms): 139 s on 8 vCPUs (AMD EPYC).", "PBE0-D3(BJ) relaxations and vibrations, in the DFT code, 2 runs (10 to 11 atoms): 15 to 46 s each on 4 vCPUs (AMD EPYC).", "single points in four functionals, with PBE0's charges and bond orders, in the DFT code, 2 runs (10 to 11 atoms): 35 to 67 s each on 4 vCPUs (AMD EPYC).", "CCSD(T) in a triple-zeta basis, and MP2 in a quadruple-zeta one, in the DFT code (21 atoms): 333 s on 32 vCPUs (AMD EPYC).", "CCSD(T) in a triple-zeta basis, and MP2 in a quadruple-zeta one, in the DFT code (11 atoms): 84 s on 16 vCPUs (AMD EPYC).", "CCSD(T) in a triple-zeta basis, and MP2 in a quadruple-zeta one, in the DFT code (10 atoms): 22 s on 8 vCPUs (AMD EPYC).", "PBE0-D3(BJ) single points of the two unrelaxed fragments, in the DFT code (11 atoms): 6 s on 4 vCPUs (AMD EPYC)."]}